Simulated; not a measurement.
{"title": "Si₂H₆(g) + H* → Si₂H₅* + H₂(g), at a surface Si atom on H-covered Si(110)", "sort": "exchange with a surface group", "process": "epitaxy on Si from the vapour, or its doping, pretreatment or contamination", "equation": "Si₂H₆(g) + H* → Si₂H₅* + H₂(g)", "surface": "H-covered Si(110): unreconstructed. Each dangling bond bears H. The site is a surface Si atom. In the equation, * marks a group on the surface.", "molecules": ["disilane"], "series": [{"series": "exchange with a surface group, as the reaction changes (crystal: Si; face: (110); cover of the other sites: H; at a surface Si atom)", "what_changes": "the reaction", "here": "Si₂H₆(g) + H* → Si₂H₅* + H₂(g)"}, {"series": "exchange with a surface group, as the face changes (reaction: Si₂H₆(g) + H* → Si₂H₅* + H₂(g); crystal: Si; cover of the other sites: H)", "what_changes": "the face", "here": "(110), at a surface Si atom"}, {"series": "exchange with a surface group, as the crystal changes (reaction: Si₂H₆(g) + H* → Si₂H₅* + H₂(g); face: (110); cover of the other sites: H)", "what_changes": "the crystal", "here": "Si, at a surface Si atom"}], "method": {"slab": "The slab has 5 atomic layers, and was built at the bulk's r²SCAN+rVV10 lattice constants. Its lowest layer is held, as is the underside's ending of H. The top's reconstruction and cover were chosen, and weren't tested against others. For this record DFT relaxed all but the 24 held atoms of the slab's 84 (Si₆₀H₂₄), in a periodic cell of 11.53 by 10.87 Å at 90° (1.25 nm²) that is 30 Å high.", "dft": "Plane-wave PAW DFT in our DFT code, with a cutoff of 510 eV (around which the plane waves fade out), a 2×2 mesh of k-points shifted from Γ by 0.5 and 0.5 of a step, Gaussian smearing of 0.02 eV and a dipole correction. Each gas is one molecule in a box, at the same cutoff. Structures were converged on r²SCAN+rVV10's own forces, to 0.03 eV/Å unless a doubt says otherwise, by our optimiser, in which a learned potential only chooses the next point. Each energy is then a single point with a search for lower electronic states, magnetic ones included. The values in HSE06-D3(BJ), rev-vdW-DF2, RPBE and ωB97M-V are such single points on r²SCAN+rVV10's structures, and not those methods' own minima or saddles. RPBE has no dispersion term, so can put a state that dispersion binds, as it does a large adsorbed molecule, far too high.", "search": "Paths were searched with the potential PET-MAD (PET-MAD-S 1.6, learned from r²SCAN without spin), with D3(BJ) added. From 2 choices of reacting atoms it relaxed 112 poses with the bonds half made, tried to climb from 17 of them to saddles, and drove the bonds from 10 other starts, and found 14 paths, repeats included. The choices were of these sorts: the two bonds swap partners; the molecule's Si atom gives one of its own H atoms to the leaving group, and takes the surface's. 3 of the lowest paths were then tried in DFT. The record gives one that runs downhill from the gas if there is one, and otherwise the lowest, preferring those without side reactions. Each saddle has a negative curvature in DFT, and was followed down on both sides. A lower path, or another reaction altogether, may exist. Any barrier between the gas and the path's start wasn't searched for in DFT.", "clusters": "A value “on a cluster” is the slab's in ωB97M-V, plus the named method's less ωB97M-V's on H16Si6, which is cut from each structure around the reacting atoms, with H on its 7 cut bonds. A gas is its own cluster. Those runs are our DFT code's, all-electron and scalar-relativistic, with the functionals in x2c-TZVPPall with added diffuse functions, and with no counterpoise correction. CCSD(T) is on restricted Hartree–Fock orbitals, with a frozen core and frozen natural orbitals, in x2c-TZVPPall, and MP2 adds the step to x2c-QZVPPall with diffuse functions, without extrapolating. Whatever the cluster leaves out, such as most of a molecule's binding by dispersion, stays the hybrid's. As a test of the cut, the change from r²SCAN+rVV10 to ωB97M-V in the barrier differs by 0.02 eV between cluster and slab, or 1% of that value.", "zero_point_terms": "They are harmonic, from the vibrations of 15 atoms at and around the reacting bonds, with all the others held. Each is for r²SCAN+rVV10's own states, and needn't suit a method whose value is between others.", "warnings": "The optimiser's points go through the program's interface for dynamics, which can warn of a trajectory's energy whenever the search jumps to an unrelated structure. A real change of electronic state at a given structure shows against its single point, and is then listed as a doubt."}, "known_errors": ["This sort of step hasn't been checked against measurements. Where 17 of our saddles' energies from the gas were set against experiments, mostly for small molecules on silicon and metals, r²SCAN+rVV10 was off by 0.38 eV on average (70% of their mean size), and too low in 16. On the same structures the error was 0.30 eV (55%) in rev-vdW-DF2, 0.28 eV (51%) in RPBE.", "In 94 random steps of this kind, a second search with two to four times the tries found a path more than 0.1 eV lower, or one with no barrier, in 6, where barriers averaged 1.0 eV. Six slower ones hadn't ended, and neither search can find a mechanism that wasn't among its routes.", "On our structures, mostly of non-metals, VASP's single points repeated 133 of r²SCAN+rVV10's barriers to 0.008 eV on average (1% of their mean size), and 159 reaction energies to 0.012 eV (1%). A finer k-mesh moved such values by under 0.01 eV on average (under 1%), and by 0.17 eV at most.", "Energies are electronic ones, extrapolated to no smearing, with no zero-point, thermal or entropy terms and no spin–orbit coupling. They hold for this slab and coverage, and the slab's size wasn't varied for this case."], "reacting_bonds": {"site_and_mechanism": "the molecule's Si atom gives one of its own H atoms to the leaving group, and takes the surface's", "bonds_to_form": ["Si86–Si5", "Si86–H83", "H88–H87"], "bonds_to_break": ["Si86–H87", "Si86–H88", "Si5–H83"]}, "outcome": "One saddle was found on the path.", "values": [{"quantity": "barrier", "definition": "The energy of the saddle less that of the path's start.", "eV": {"r²SCAN+rVV10": 2.11, "CCSD(T) on a cluster": 2.28, "HSE06-D3(BJ)": 2.13, "rev-vdW-DF2": 2.02, "RPBE": 2.09, "ωB97M-V": 2.2}, "agreement": "The slab's 4 methods with dispersion span 0.18 eV, or 9% of r²SCAN+rVV10's value.", "zero_point_term_to_add_eV": {"r²SCAN+rVV10": -0.1}}, {"quantity": "saddle's energy from the gas", "definition": "The energy of the saddle less that of the reactants apart. It's negative where the saddle lies below the gas's level.", "eV": {"r²SCAN+rVV10": 1.89, "CCSD(T) on a cluster": 2.0, "HSE06-D3(BJ)": 1.8, "rev-vdW-DF2": 1.78, "RPBE": 2.22, "ωB97M-V": 1.91}, "agreement": "The slab's 4 methods with dispersion agree on the sign, and span 0.13 eV, or 7% of r²SCAN+rVV10's value. RPBE, without dispersion, has the same sign as r²SCAN+rVV10.", "zero_point_term_to_add_eV": {"r²SCAN+rVV10": -0.08}}, {"quantity": "reverse barrier", "definition": "The energy of the saddle less that of the path's end.", "eV": {"r²SCAN+rVV10": 2.16, "CCSD(T) on a cluster": 2.31, "HSE06-D3(BJ)": 2.26, "rev-vdW-DF2": 2.1, "RPBE": 1.99, "ωB97M-V": 2.17}, "agreement": "The slab's 4 methods with dispersion span 0.16 eV, or 7% of r²SCAN+rVV10's value.", "zero_point_term_to_add_eV": {"r²SCAN+rVV10": -0.01}}, {"quantity": "largest rise", "definition": "Each method's own largest rise from one state to a later one, between the reactants and the products, among the states that it calculated. In r²SCAN+rVV10 it's from the path's start to the saddle.", "eV": {"r²SCAN+rVV10": 2.11, "CCSD(T) on a cluster": 2.28, "HSE06-D3(BJ)": 2.13, "rev-vdW-DF2": 2.02, "RPBE": 2.22, "ωB97M-V": 2.2}, "agreement": "The slab's 4 methods with dispersion span 0.18 eV, or 9% of r²SCAN+rVV10's value.", "zero_point_term_to_add_eV": {"r²SCAN+rVV10": -0.1}}, {"quantity": "adsorption energy", "definition": "The energy of the path's start less that of the reactants apart. It's negative where the gas binds, before it reacts. Only places near the reacting sites were searched.", "eV": {"r²SCAN+rVV10": -0.21, "CCSD(T) on a cluster": -0.28, "HSE06-D3(BJ)": -0.33, "rev-vdW-DF2": -0.24, "RPBE": 0.13, "ωB97M-V": -0.29}, "agreement": "The slab's 4 methods with dispersion agree on the sign, and span 0.12 eV, or 57% of r²SCAN+rVV10's value. RPBE, without dispersion, has the opposite sign to r²SCAN+rVV10.", "zero_point_term_to_add_eV": {"r²SCAN+rVV10": 0.02}}, {"quantity": "reaction energy", "definition": "The energy of the products apart less that of the reactants apart. It's negative where the step releases energy. The surface after was relaxed from this path's end, and may not be in its lowest form.", "eV": {"r²SCAN+rVV10": -0.23, "CCSD(T) on a cluster": -0.25, "HSE06-D3(BJ)": -0.4, "rev-vdW-DF2": -0.27, "RPBE": 0.21, "ωB97M-V": -0.2}, "agreement": "The slab's 4 methods with dispersion agree on the sign, and span 0.20 eV, or 87% of r²SCAN+rVV10's value. RPBE, without dispersion, has the opposite sign to r²SCAN+rVV10.", "zero_point_term_to_add_eV": {"r²SCAN+rVV10": -0.1}}, {"quantity": "reaction energy before anything leaves", "definition": "The energy of the path's end less that of the reactants apart.", "eV": {"r²SCAN+rVV10": -0.27, "CCSD(T) on a cluster": -0.31, "HSE06-D3(BJ)": -0.46, "rev-vdW-DF2": -0.32, "RPBE": 0.23, "ωB97M-V": -0.26}, "agreement": "The slab's 4 methods with dispersion agree on the sign, and span 0.20 eV, or 74% of r²SCAN+rVV10's value. RPBE, without dispersion, has the opposite sign to r²SCAN+rVV10.", "zero_point_term_to_add_eV": {"r²SCAN+rVV10": -0.07}}, {"quantity": "desorption energy of what leaves", "definition": "The energy of the products apart less that of the path's end. It includes the surface's relaxation afterwards, and no barrier to it was searched for.", "eV": {"r²SCAN+rVV10": 0.04, "CCSD(T) on a cluster": 0.06, "HSE06-D3(BJ)": 0.06, "rev-vdW-DF2": 0.05, "RPBE": -0.02, "ωB97M-V": 0.06}, "agreement": "The slab's 4 methods with dispersion agree on the sign, and span 0.02 eV.", "zero_point_term_to_add_eV": {"r²SCAN+rVV10": -0.03}}], "rate_constants": {"about": "log₁₀ of rates in s⁻¹ over one saddle at one site, by harmonic transition-state theory. Each takes its method's energies, and r²SCAN+rVV10's quantum vibrations of the atoms that the zero-point terms cover, with those under 50 cm⁻¹ raised to that. The spread is that of the methods with dispersion. It isn't the whole error, since tunnelling, other paths, anharmonic motion and the other atoms' entropy are left out. None is given where a barrier is too low for the theory, or from a molecule that the method binds by under 3kT. They haven't been checked against measurements, and aren't rates of growth or etching.", "tables": [{"of": "From the gas over the saddle. It's for a free site and an ideal gas at 1 Torr, and holds while adsorbed molecules mostly desorb again. None is given where they would mostly fill the site.", "rates": [{"celsius": 400, "log10_per_second": {"r²SCAN+rVV10": -10.4, "CCSD(T) on a cluster": -11.2, "HSE06-D3(BJ)": -9.7, "rev-vdW-DF2": -9.5, "RPBE": -12.8, "ωB97M-V": -10.5}, "spread_in_decades": 1.7}, {"celsius": 600, "log10_per_second": {"r²SCAN+rVV10": -7.0, "CCSD(T) on a cluster": -7.7, "HSE06-D3(BJ)": -6.5, "rev-vdW-DF2": -6.4, "RPBE": -8.9, "ωB97M-V": -7.1}, "spread_in_decades": 1.3}, {"celsius": 800, "log10_per_second": {"r²SCAN+rVV10": -4.9, "CCSD(T) on a cluster": -5.4, "HSE06-D3(BJ)": -4.4, "rev-vdW-DF2": -4.3, "RPBE": -6.4, "ωB97M-V": -5.0}, "spread_in_decades": 1.1}, {"celsius": 1000, "log10_per_second": {"r²SCAN+rVV10": -3.4, "CCSD(T) on a cluster": -3.8, "HSE06-D3(BJ)": -3.0, "rev-vdW-DF2": -2.9, "RPBE": -4.6, "ωB97M-V": -3.4}, "spread_in_decades": 0.9}]}, {"of": "From the path's start over the saddle. The molecule can desorb instead, so this doesn't rank gases by how readily they react.", "rates": [{"celsius": 400, "log10_per_second": {"r²SCAN+rVV10": -2.0, "CCSD(T) on a cluster": -3.3, "HSE06-D3(BJ)": -2.2, "rev-vdW-DF2": -1.3, "RPBE": null, "ωB97M-V": -2.7}, "spread_in_decades": 2.0}, {"celsius": 600, "log10_per_second": {"r²SCAN+rVV10": null, "CCSD(T) on a cluster": 0.5, "HSE06-D3(BJ)": 1.4, "rev-vdW-DF2": null, "RPBE": null, "ωB97M-V": 1.0}}, {"celsius": 800, "log10_per_second": {"r²SCAN+rVV10": null, "CCSD(T) on a cluster": null, "HSE06-D3(BJ)": 3.6, "rev-vdW-DF2": null, "RPBE": null, "ωB97M-V": null}}]}]}, "states": {"about": "All of these are r²SCAN+rVV10's, unless a key names another method. An atom's number is its place in the cell, and a bonded neighbour is any atom within about 1.3 times the sum of the covalent radii, which at a saddle can be a mere contact. Energies count from the surface before the step, with any arriving gas far away. An imaginary wavenumber is from DFT's curvature along a direction that the optimiser's model gave, so its size is a lower limit. Stiff vibrations are the harmonic ones above 1300 cm⁻¹, of the atoms around the reacting bonds alone. Bader's charges are left out where their basins were doubtful, and on a slab with covalent bonds between like atoms, where their signs can mislead. Löwdin's are on another scale, and are too positive by the electrons that their orbitals miss, as their mean shows. A slab's gap and edges are those of the whole thin slab at its k-points, surface states and underside included, so they aren't the material's own. Those points omit Γ, so they can overstate even the slab's gap, and serve only to compare states. Where a molecule has no bound empty level, its LUMO is a state of its box. The dipole is the whole cell's, and is positive where its positive end is on top.", "in_order": [{"state": "the surface before the step", "is": "a minimum", "lengths_Å": {"Si5–H83": 1.5}, "stiff_vibrations_per_cm": [2146, 2147, 2152], "bonded_neighbours_Å": {"Si5": "H83 1.50, Si2 2.34, Si3 2.34, Si17 2.35", "H83": "Si5 1.50"}, "loewdin_charges_e": {"Si5": 0.14, "H83": -0.05, "mean of all atoms": 0.04}, "gap_eV": {"r²SCAN+rVV10": 2.07, "HSE06-D3(BJ)": 2.5}, "band_edges_from_the_vacuum_eV": {"r²SCAN+rVV10": {"highest_filled": -5.29, "lowest_empty": -3.23}, "HSE06-D3(BJ)": {"highest_filled": -5.52, "lowest_empty": -3.02}}, "dipole_e_Å": 0.0}, {"state": "the arriving gas", "is": "a molecule of Si₂H₆", "lengths_Å": {"H88–H87": 2.41, "Si86–H87": 1.48, "Si86–H88": 1.48}, "stiff_vibrations_per_cm": [2209, 2214, 2215, 2216, 2224, 2225], "bonded_neighbours_Å": {"Si86": "H89 1.48, H88 1.48, H87 1.48, Si85 2.34", "H87": "Si86 1.48", "H88": "Si86 1.48"}, "loewdin_charges_e": {"Si86": 0.4, "H87": -0.07, "H88": -0.07, "mean of all atoms": 0.05}, "homo_lumo_gap_eV": {"r²SCAN+rVV10": 7.19, "HSE06-D3(BJ)": 7.45}}, {"state": "the path's start", "is": "a minimum", "energy_eV": -0.21, "lengths_Å": {"Si86–Si5": 4.43, "Si86–H83": 3.47, "H88–H87": 2.41, "Si86–H87": 1.49, "Si86–H88": 1.49, "Si5–H83": 1.5}, "bonded_neighbours_Å": {"Si5": "H83 1.50, Si3 2.34, Si2 2.35, Si17 2.35", "H83": "Si5 1.50", "Si86": "H88 1.49, H89 1.49, H87 1.49, Si85 2.34", "H87": "Si86 1.49", "H88": "Si86 1.49"}, "loewdin_charges_e": {"Si5": 0.14, "H83": -0.07, "Si86": 0.39, "H87": -0.06, "H88": -0.07, "mean of all atoms": 0.04}, "gap_eV": {"r²SCAN+rVV10": 2.06, "HSE06-D3(BJ)": 2.5}, "dipole_e_Å": 0.0}, {"state": "the saddle", "is": "a saddle", "energy_eV": 1.89, "lengths_Å": {"Si86–Si5": 3.85, "Si86–H83": 3.05, "H88–H87": 1.07, "Si86–H87": 1.64, "Si86–H88": 1.56, "Si5–H83": 1.5}, "angles_deg": {"H87–Si86–Si5": 137, "H88–Si86–Si5": 172, "H83–Si5–Si86": 48, "H87–Si86–H83": 116, "H88–Si86–H83": 155, "Si5–H83–Si86": 111, "Si86–H87–H88": 66, "Si86–H88–H87": 75}, "imaginary_wavenumber_per_cm": 774, "bonded_neighbours_Å": {"Si5": "H83 1.50, Si2 2.35, Si3 2.35, Si17 2.35", "H83": "Si5 1.50", "Si86": "H89 1.50, H88 1.56, H87 1.64, Si85 2.35", "H87": "Si86 1.64", "H88": "Si86 1.56"}, "loewdin_charges_e": {"Si5": 0.13, "H83": -0.07, "Si86": 0.03, "H87": 0.13, "H88": 0.08, "mean of all atoms": 0.04}, "gap_eV": {"r²SCAN+rVV10": 2.07, "HSE06-D3(BJ)": 2.5}, "dipole_e_Å": 0.06}, {"state": "the path's end", "is": "a minimum", "energy_eV": -0.27, "lengths_Å": {"Si86–Si5": 2.36, "Si86–H83": 1.48, "H88–H87": 0.74, "Si86–H87": 4.42, "Si86–H88": 4.47, "Si5–H83": 3.28}, "stiff_vibrations_per_cm": [2142, 2150, 2188, 2205, 2211, 2216, 2220, 4406], "bonded_neighbours_Å": {"Si5": "Si3 2.35, Si2 2.35, Si86 2.36, Si17 2.36", "H83": "Si86 1.48", "Si86": "H83 1.48, H89 1.49, Si85 2.34, Si5 2.36", "H87": "H88 0.74", "H88": "H87 0.74"}, "loewdin_charges_e": {"Si5": 0.0, "H83": -0.06, "Si86": 0.25, "H87": 0.04, "H88": 0.03, "mean of all atoms": 0.04}, "gap_eV": {"r²SCAN+rVV10": 2.05, "HSE06-D3(BJ)": 2.48}, "dipole_e_Å": -0.01}, {"state": "the surface after the step", "is": "a minimum", "lengths_Å": {"Si86–Si5": 2.36, "Si86–H83": 1.48, "Si5–H83": 3.28}, "stiff_vibrations_per_cm": [2141, 2150, 2184, 2204, 2210, 2214, 2219], "bonded_neighbours_Å": {"Si5": "Si3 2.35, Si2 2.35, Si86 2.36, Si17 2.36", "H83": "Si86 1.48", "Si86": "H83 1.48, H89 1.49, Si85 2.34, Si5 2.36"}, "loewdin_charges_e": {"Si5": 0.0, "H83": -0.06, "Si86": 0.25, "mean of all atoms": 0.04}, "gap_eV": {"r²SCAN+rVV10": 2.05, "HSE06-D3(BJ)": 2.48}, "band_edges_from_the_vacuum_eV": {"r²SCAN+rVV10": {"highest_filled": -5.31, "lowest_empty": -3.26}, "HSE06-D3(BJ)": {"highest_filled": -5.55, "lowest_empty": -3.06}}, "dipole_e_Å": -0.01}, {"state": "the leaving gas", "is": "a molecule of H₂", "lengths_Å": {"H88–H87": 0.74}, "stiff_vibrations_per_cm": [4428], "bonded_neighbours_Å": {"H87": "H88 0.74", "H88": "H87 0.74"}, "loewdin_charges_e": {"H87": 0.04, "H88": 0.04, "mean of all atoms": 0.04}, "homo_lumo_gap_eV": {"r²SCAN+rVV10": 10.91, "HSE06-D3(BJ)": 11.49}}]}, "structures": {"about": "Positions in Å of the reacting groups and the atoms that hold them, with the vacuum along +z. The slab is periodic in its plane, so two bonded atoms may be printed a cell apart. The minima and saddles are r²SCAN+rVV10's.", "the path's start": "Si2 3.85 1.36 14.88; Si3 7.69 1.37 14.88; Si5 5.76 2.71 14.87; Si17 5.76 4.08 12.96; H83 5.76 3.61 16.06; Si85 4.83 3.09 18.91; Si86 7.11 2.57 19.09; H87 7.71 3.35 20.20; H88 7.29 1.13 19.37; H89 7.83 2.91 17.84; H90 4.65 4.50 18.47; H91 4.16 2.19 17.93; H92 4.18 2.92 20.23", "the saddle": "Si2 3.84 1.38 14.90; Si3 7.69 1.36 14.87; Si5 5.77 2.71 14.86; Si17 5.77 4.08 12.96; H83 5.80 3.62 16.05; Si85 4.79 3.72 18.79; Si86 6.47 2.08 18.60; H87 6.80 2.99 19.92; H88 6.91 1.94 20.09; H89 7.68 2.77 18.06; H90 5.25 5.11 18.52; H91 3.71 3.42 17.82; H92 4.21 3.64 20.15", "the path's end": "Si2 3.85 1.36 14.86; Si3 7.69 1.35 14.86; Si5 5.77 2.70 14.92; Si17 5.77 4.09 13.01; H83 5.39 4.98 17.24; Si85 4.88 2.16 18.58; Si86 5.95 3.62 17.09; H87 9.70 1.68 18.42; H88 9.45 1.04 18.12; H89 7.39 3.67 17.44; H90 5.10 2.61 19.98; H91 3.41 2.14 18.31; H92 5.41 0.79 18.43"}, "run_times": ["relaxations with the learned potential PET-MAD and D3(BJ) (84 atoms): 15 s on 8 vCPUs (Intel Xeon).", "search for the step's paths with the learned potential PET-MAD and D3(BJ) (92 atoms): 3,625 s on 16 vCPUs (AMD EPYC).", "r²SCAN+rVV10 relaxation in our DFT code, with the learned potential PET-MAD choosing the steps, 5 runs (84 to 92 atoms): 27 to 54 s each on 16 vCPUs (AMD EPYC).", "r²SCAN+rVV10 single point in our DFT code, with a search for lower electronic states, 8 runs (84 to 92 atoms): 51 to 125 s each on 16 vCPUs (AMD EPYC, Intel Xeon).", "r²SCAN+rVV10 relaxation of a molecule in our DFT code, with the learned potential PET-MAD choosing the steps, 2 runs (2 to 8 atoms): 11 to 16 s each on 8 vCPUs (AMD EPYC).", "r²SCAN+rVV10 single point of a molecule in our DFT code, with a search for lower electronic states, 2 runs (2 to 8 atoms): 15 to 25 s each on 8 vCPUs (AMD EPYC).", "r²SCAN+rVV10 search for saddles and their ends in our DFT code, with the learned potential PET-MAD choosing the steps (92 atoms): 1,329 s on 16 vCPUs (Intel Xeon).", "rev-vdW-DF2 single point of a molecule in our DFT code, with a search for lower electronic states, 2 runs (2 to 8 atoms): 10 to 11 s each on 8 vCPUs (AMD EPYC).", "RPBE single point of a molecule in our DFT code, with a search for lower electronic states, 2 runs (2 to 8 atoms): 5 to 6 s each on 8 vCPUs (AMD EPYC).", "HSE06-D3(BJ) single point of a molecule in our DFT code, with a search for lower electronic states, 2 runs (2 to 8 atoms): 9 to 13 s each on 8 vCPUs (AMD EPYC).", "ωB97M-V single point of a molecule in our DFT code, with a search for lower electronic states, 2 runs (2 to 8 atoms): 26 to 54 s each on 8 vCPUs (AMD EPYC).", "rev-vdW-DF2 single point in our DFT code, with a search for lower electronic states (84 atoms): 49 s on 16 vCPUs (AMD EPYC).", "RPBE single point in our DFT code, with a search for lower electronic states (84 atoms): 36 s on 16 vCPUs (AMD EPYC).", "HSE06-D3(BJ) single point in our DFT code, with a search for lower electronic states (84 atoms): 17 s on one H200.", "ωB97M-V single point in our DFT code, with a search for lower electronic states (84 atoms): 42 s on one H200.", "rev-vdW-DF2 single points on 4 structures in our DFT code, with a search for lower electronic states (92 atoms): 470 s on 16 vCPUs (Intel Xeon).", "RPBE single points on 4 structures in our DFT code, with a search for lower electronic states (92 atoms): 161 s on 16 vCPUs (Intel Xeon).", "HSE06-D3(BJ) single points on 4 structures in our DFT code, with a search for lower electronic states (92 atoms): 52 s on one H200.", "ωB97M-V single points on 4 structures in our DFT code, with a search for lower electronic states (92 atoms): 166 s on one H200.", "r²SCAN+rVV10 force constants by finite differences in our DFT code, 5 runs (84 to 92 atoms): 339 to 788 s each on 16 vCPUs (AMD EPYC).", "r²SCAN+rVV10 force constants by finite differences in our DFT code, 2 runs (2 to 8 atoms): 20 to 80 s each on 8 vCPUs (AMD EPYC).", "single points of a molecule or a capped cluster in HSE06-D3(BJ), ωB97M-V, r²SCAN+rVV10, in a triple-zeta basis, in our DFT code, 7 runs (2 to 22 atoms): 4 to 15 s each on 8 vCPUs (AMD EPYC).", "CCSD(T) of a molecule or a capped cluster in a triple-zeta basis, with MP2 in a quadruple-zeta one, in our DFT code, 3 runs (2 to 14 atoms): 3 to 56 s each on 8 vCPUs (AMD EPYC).", "CCSD(T) of a molecule or a capped cluster in a triple-zeta basis, with MP2 in a quadruple-zeta one, in our DFT code, 4 runs (20 to 22 atoms): 67 to 173 s each on 16 vCPUs (AMD EPYC, Intel Xeon)."]}